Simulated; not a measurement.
{"formula": "AlVTe2O8", "space_group": "P2_1/c", "property": "orbital make-up of the electronic states", "method": {"name": "r²SCAN+rVV10, with Löwdin's projections of the states", "program": "our DFT code", "known_error": "In our tests on 61 crystals, our DFT code and VASP agreed within 0.05 eV on a centre and 1 point on a share nine times in ten, but another choice of orbitals often changes a share by 10 to 60% of itself, and typically moves a centre by 0.1 eV, or by 0.3 for an early metal's d and 0.7 for a metal's p."}, "notes": ["Our DFT code projects the states on free atoms' orbitals, made orthogonal by Löwdin's method, and our own script averages over energy, so counts and shares are approximate.", "A shell's centre is the mean energy of the middle 80% of its filled states, over all its element's atoms, and its marks are the means around their 10% and 90% points. Its count includes its share of the bonds, so a formally empty shell has one too.", "What a shell has below the lowest energy that is counted, as in the 2s bands of N, O and F, is left out, so its count can be short.", "Energies are from the valence-band top, and states are counted down to −12 eV, or −17 for Te 5s. A shell may have gaps between its marks, so its centre is a mean and needn't be a level. Weight in a distant band can pull a mark far out, and the centre too.", "The shares of the highest filled and the lowest empty state are means over any states that are degenerate with them. Those within 0.3 eV can differ, since a flatter band nearby can outweigh that state.", "The rest of the states lies in shells that aren't named, such as most elements' outer s, or in no orbital, as between the atoms. Most metals' empty p shells aren't projected on, so their neighbours' counts and shares take in part of that weight.", "These states are calculated without spin–orbit coupling, which would split Te 5p.", "The remaining notes are on the crystal's structure and ground state.", "In our tests on thirteen oxides of pentavalent V, the gap in r²SCAN was from 13% narrower than the measured one to 30% wider, and more often wider."], "structure": {"cell": {"a": 7.846, "b": 4.8, "c": 17.574, "beta": 113.23}, "sites": [["Al", "4e", 0.011, 0.2498, 0.1758], ["V", "4e", 0.2766, 0.2272, 0.4288], ["Te", "4e", 0.205, 0.6723, 0.0675], ["Te", "4e", 0.3339, 0.7373, 0.7796], ["O", "4e", 0.0332, 0.0798, 0.5796], ["O", "4e", 0.0989, 0.0449, 0.9008], ["O", "4e", 0.0991, 0.5689, 0.2501], ["O", "4e", 0.2226, 0.5675, 0.8624], ["O", "4e", 0.2342, 0.0769, 0.2148], ["O", "4e", 0.3335, 0.1094, 0.5336], ["O", "4e", 0.3738, 0.6116, 0.1795], ["O", "4e", 0.4522, 0.1234, 0.9196]], "relaxed_in": "r²SCAN+rVV10", "starting_structure": "a measured one from the Crystallography Open Database"}, "values": {"filled_shells": {"Al 3p": {"electrons_per_atom": 0.7, "centre_eV": -4.15, "lower_mark_eV": -6.3, "upper_mark_eV": -1.9}, "V 3d": {"electrons_per_atom": 2.9, "centre_eV": -3.37, "lower_mark_eV": -5.3, "upper_mark_eV": -1.6}, "Te 5s": {"electrons_per_atom": 1.4, "centre_eV": -7.95, "lower_mark_eV": -10.6, "upper_mark_eV": -0.7}, "Te 5p": {"electrons_per_atom": 1.8, "centre_eV": -4.25, "lower_mark_eV": -6.1, "upper_mark_eV": -0.9}, "O 2p": {"electrons_per_atom": 4.9, "centre_eV": -2.68, "lower_mark_eV": -5.8, "upper_mark_eV": -0.7}}, "shares_within_0.3_eV_of_the_valence_band_top_percent": {"O 2p": 73, "Te 5p": 11, "Te 5s": 11, "V 3d": 2, "Al 3p": 1, "the rest": 3}, "shares_within_0.3_eV_of_the_conduction_band_bottom_percent": {"V 3d": 63, "O 2p": 19, "Te 5p": 12, "Al 3p": 1, "the rest": 6}, "shares_of_the_highest_filled_state_percent": {"O 2p": 72, "Te 5p": 12, "Te 5s": 12, "V 3d": 2, "Al 3p": 1, "the rest": 2}, "shares_of_the_lowest_empty_state_percent": {"V 3d": 63, "O 2p": 16, "Te 5p": 14, "Al 3p": 1, "the rest": 6}}, "ground_state": {"method": "r²SCAN+rVV10", "program": "our DFT code", "energy_above_hull_meV_per_atom": 1, "magnetic_order": "none"}, "run_times": {"this_property": ["Our DFT code, r²SCAN+rVV10 single point with density of states (48 atoms, 72 k-points, 336-point k-mesh for the density of states): 3.5 min on 16 vCPUs (AMD EPYC)."]}}